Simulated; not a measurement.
{"formula": "BaMg5Bi4", "space_group": "P-3m1", "property": "lattice thermal conductivity", "of": {"temperature_K": 600}, "method": {"name": "the phonons' Boltzmann equation with three-phonon, four-phonon and isotope scattering, and wave-like tunnelling between branches, on forces from r²SCAN+rVV10", "program": "The DFT code, phono3py 4.13 and FourPhonon 1.3, with our own scripts for the force constants", "known_error": "In our tests near 300 K, some in PBEsol, crystals that were too anharmonic for this method or had imaginary modes came out at 0.3 to 4 times the measured value."}, "notes": ["Ba and Mg are ordered here on sites with like surroundings, over which a real sample may mix them at random. The conductivity is the ordered model's. Scattering by disorder is left out, so the disordered alloy's may be several times lower, above all where it mixes unlike masses.", "An element's sites are numbered in the order in which the structure lists them.", "Wavevectors q are in the reciprocal axes of the conventional cell.", "The vibrations are calculated without spin–orbit coupling, which can shift them with such heavy atoms.", "The remaining notes are on the crystal's structure and ground state.", "Without spin–orbit coupling, the gap in r²SCAN+rVV10 of a compound of Pb, Bi or Po can be far wider than the real one, as it is in PbTe and Bi₂Te₃.", "With spin–orbit coupling a gap in r²SCAN+rVV10 is usually too narrow, so it needn't be nearer the real one than the gap without."], "caution": "Some of these results are doubtful; see the notes after them.", "values": {"conductivity_W_per_m_K": null}, "structure": {"cell": {"a": 4.756, "c": 15.643}, "sites": [["Ba", "1a", 0, 0, 0], ["Mg", "1b", 0, 0, 0.5], ["Mg", "2d", "1/3", "2/3", 0.2048], ["Mg", "2d", "1/3", "2/3", 0.67], ["Bi", "2d", "1/3", "2/3", 0.3962], ["Bi", "2d", "1/3", "2/3", 0.8581]], "relaxed_in": "r²SCAN+rVV10", "starting_structure": "a calculated one, made by putting other elements into a structure from the Materials Project or the Crystallography Open Database and relaxing it with the learned potential PET-OMat"}, "ground_state": {"method": "r²SCAN+rVV10", "program": "dft", "energy_above_hull_meV_per_atom": 7, "magnetic_order": "none"}, "notes_on_the_results": {"notes": ["The conductivity isn't settled, since in displacements as large as thermal motion's at 600 K the cubic forces are 33.8% of the harmonic ones, and we trust force constants of the lattice at rest only up to 30%. The fitted force constants give no imaginary phonon.", "Its phonons' widths are on average 12.9% of their frequencies, where we trust this perturbation theory only up to 8%. Without four-phonon scattering, whose calculated rates are unsure once they are so high, the mean width would be 7.7%. The solution itself came to 0.63 W/(m K), as a mean over directions. That and the figures below may be far off, and count as no values. In our tests, crystals that were too anharmonic mostly came out at 0.4 to 0.9 times their measured conductivities, but CuI at 4 times. The force constants were fitted to the forces in 96 randomly displaced supercells, with Born charges found by perturbation theory with r²SCAN.", "By direction, the solution came to 0.61 W/(m K) in the plane of a and b, and 0.66 along c.", "The heat capacity is 1.34 MJ/(m³ K). In displacements as large as classical thermal motion's, the cubic forces are 34% of the harmonic ones. The strongest bonds set that figure, which says little of a loosely held atom. Over all the modes, most of which carry little heat, the phonons' widths are on average 12.9% of their frequencies, and would be 7.7% without four-phonon scattering. Four-phonon collisions make 23% of the scattering of those that carry the heat.", "Half of the heat is carried by phonons below 38 cm⁻¹, and nine tenths below 83, in a spectrum that reaches 268. Half is carried by free paths of over 3.9 nm, in modes that hold 2.3% of the heat capacity. Half is carried by phonons that are faster than 1.4 km/s, and half by those that live longer than 2.9 ps. These medians follow whichever modes still carry the heat, so more scattering can raise them.", "By frequency, in steps of 20 cm⁻¹ from zero, the shares of the heat are 24, 28, 26, 11, 3, 0, 0, 0, 0 and 3%, with 4% above 200. By branch, counted from the lowest at each wavevector, the first 6 carry 15, 20, 20, 7, 8 and 5%, and the other 24 together 27%.", "These are the 8 modes with the largest shares of the heat on this mesh of 845 wavevectors, each with its number of equivalent wavevectors, its frequency, speed and lifetime, and their joint share: branch 3 at q = (0, 0, 1/5), ×2, 14 cm⁻¹, 3.4 km/s, 67 ps, 7.1%; branch 2 at q = (1/13, 0, 1/5), ×6, 14 cm⁻¹, 1.8 km/s, 61 ps, 6.5%; branch 1 at q = (1/13, 0, 1/5), ×6, 13 cm⁻¹, 1.6 km/s, 63 ps, 5.7%; branch 3 at q = (1/13, 0, 0), ×6, 20 cm⁻¹, 3.2 km/s, 6.8 ps, 2.9%; branch 2 at q = (0, 1/13, 2/5), ×6, 20 cm⁻¹, 1.8 km/s, 30 ps, 2.4%; branch 3 at q = (0, 1/13, 1/5), ×6, 24 cm⁻¹, 3.0 km/s, 5.6 ps, 1.7%; branch 5 at q = (0, 0, 2/5), ×2, 28 cm⁻¹, 3.2 km/s, 15 ps, 1.3%; branch 3 at q = (1/13, 1/13, 2/5), ×12, 29 cm⁻¹, 1.4 km/s, 14 ps, 1.2%. The modes nearest Γ also stand for the longer waves that the mesh misses, so their shares, and those of the lowest frequencies, depend on the mesh. The four-phonon rates are sampled at random, so the lifetime and share of a mode that is scattered mostly that way can be far off.", "It would be 24% higher without four-phonon scattering, the same with one isotope of each element, and the same by relaxation times. Tunnelling between modes gives 27% of it, or 0.17 W/(m K), which is left out of the shares of the heat above. Our own correction for the longest sound waves, which phono3py's mesh samples poorly, gives 7% of the conductivity. In grains of 100 nm, whose walls scatter every phonon, it is 0.54 W/(m K), or 86% as much. That includes 0.17 W/(m K) of tunnelling, which was calculated again with the walls' scattering added to the modes' widths. Of the heat in those grains, tunnelling aside, half is carried below 43 cm⁻¹ and nine tenths below 91, and the lowest three branches carry 46%. With tunnelling, the conductivity within such a grain is 0.56 W/(m K) along a, 0.56 along b and 0.52 along c. Tunnelling isn't calculated again for the mean values without four-phonon scattering and with one isotope of each element, but is held at 0.17 W/(m K).", "By the fitted force constants, the lowest optical mode at Γ is 35 cm⁻¹, moving the atoms mostly perpendicular to c, with 91% of its kinetic energy on Bi (65% on Bi1 and 26% on Bi2); and the lowest mode of the waves that double the cell, at A, is 15 cm⁻¹, moving the atoms mostly perpendicular to c, with 75% of its kinetic energy on Bi (52% on Bi2 and 22% on Bi1) and 17% on Ba. Under 40 cm⁻¹ the fit can be off by tens of cm⁻¹, and can hide a weak instability. A mode can be low because its atoms are heavy, so these shares needn't show which atom is held most loosely.", "At 600 K its phonons are strongly damped. Heat then also shifts their frequencies, which is left out, and can change the value by a third or more.", "A separate calculation of its harmonic spectrum, by frozen waves, found no imaginary mode at its own wavevectors."]}, "run_times": {"this_property": ["Drawing of randomly displaced supercells: 1 s on 4 vCPUs (AMD EPYC).", "r²SCAN+rVV10 single point, 98 runs: from 8 s (40 atoms, 4 k-points) to 36 s (50 atoms, 20 k-points) on 16 vCPUs, summing to 19 min.", "r²SCAN+rVV10 single point, 2 runs (30 atoms, 4 k-points): 18 s each on 4 vCPUs (AMD EPYC).", "r²SCAN DFPT permittivity and Born charges with their ground state (10 atoms, 144 k-points, 1,125-point k-mesh for the density and further k-points of its own for the field's response): 2.3 min on 16 vCPUs (AMD EPYC).", "phono3py and FourPhonon, phonon Boltzmann transport with three-phonon scattering and randomly sampled four-phonon processes, after a fit of force constants to given forces (10 atoms, 845 three-phonon q-points): 4.7 min on 16 vCPUs (AMD EPYC).", "Together these used 7.0 vCPU-hours."]}}